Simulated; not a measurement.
{"guest": "Hf", "face": "hexagonal MoSi₂(10-11)", "about": "Hf in place of Mo, from the face inwards. That bears on whether it gathers at the face of a growing film of MoSi2, or is buried in it. The face was cut from the crystal with a = 4.61, c = 6.60 Å, with Si outermost.", "method": "Plane-wave PAW DFT in VASP 6.6.1, with its usual datasets at 450 eV. rev-vdW-DF2 made the structures, from the proposals of the learned potential PET-MAD. RPBE, BEEF-vdW and r²SCAN+rVV10 are single points on those, with all lengths scaled to each one's own lattice. The face is an ideal one, in a small cell with no other defect, and energies are electronic unless they say otherwise. The slab is Mo18Si40, 10.2 Å thick with its lowest 18 atoms held, in a cell of 0.71 nm² by 23.8 Å. Its k-mesh is 3×3 for structures and 4×4 shifted for energies, which are extrapolated from a Gaussian smearing of 0.2 eV, and have a dipole correction. The slab's runs have no spin, and each state was tested for a magnet from one start in rev-vdW-DF2. Against rev-vdW-DF2's, lengths are +0.5% in RPBE, +0.0% in BEEF-vdW, -0.5% in r²SCAN+rVV10. The guest is counted from solid Hf, and the atom that it replaces from solid Mo, which needn't be in equilibrium with this compound.", "search": "One Mo atom was replaced in each of 4 of its planes. At each site, PET-MAD relaxed 32 starts up to 1.5 Å off the site, and DFT the lowest one or two that stayed within 2.4 Å of it and left the other atoms on theirs. Any structure in which whole planes of the film had slid was set aside, even if lower, since these values are for the unfaulted film. The guest may be lower between the atoms, on top of the face, or where a neighbour has filled the site, none of which is sought here, and nor is any barrier.", "known_errors": ["Our check against measurements, mostly quoted ones, had only lone atoms in pure metals, with no halogen and only two on a lattice site. It added the interstitials' zero-point energies. For the deepest H's energy against the enthalpy of solution in the bulk, in 14 cases (H), rev-vdW-DF2 was off by a mean 0.11 eV (24% of their mean size), and by 21% in the changes between them, which met our mark. The first figure is 42% in RPBE, 52% in BEEF-vdW and 23% in r²SCAN+rVV10. For the face's state against the deepest, beside the enthalpy of segregation, in 15 cases (C, S, Si and H), rev-vdW-DF2 was off by a mean 0.29 eV (23% of their mean size), and by 56% in the changes between them, which missed our mark. The first figure is 25% in RPBE, 25% in BEEF-vdW and 30% in r²SCAN+rVV10. Those on a lattice site were off by 0.70 eV (50%) and 0.75 eV (79%), against measurements that we had marked beforehand as weak.", "In random samples, the differences between a case's states and tops moved by a mean 0.01 eV (1% of their mean size) and at most 0.10 eV, in 174 cases, with two more k-points each way in rev-vdW-DF2. Lone atoms' formation energies then moved by a mean 0.01 eV (1% of their mean size) and at most 0.14 eV, in 171 cases. The Bader charges' grid wasn't tested.", "Our DFT code, a second code with its own datasets, differed on the energies between states and tops by a mean 0.02 eV (1% of their mean size) and at most 0.14 eV, in 122 cases, and in r²SCAN+rVV10 by a mean 0.02 eV (1% of their mean size) and at most 0.15 eV, in 122 cases. It didn't repeat the formation energies.", "On lattice sites, a larger slab moved those differences in rev-vdW-DF2 by a mean 0.11 eV (13% of their mean size) and at most 0.53 eV, in 18 cases, and the formation energies by a mean 0.09 eV (5% of their mean size) and at most 0.59 eV, in 20 cases.", "Between the atoms, a larger slab moved those differences in rev-vdW-DF2 by a mean 0.08 eV (4% of their mean size) and at most 0.37 eV, in 9 cases, and the formation energies by a mean 0.05 eV (4% of their mean size) and at most 0.20 eV, in 9 cases.", "With three times the starts, on the same potential, 1 of 119 states and 1 of 15 tops were new or over 0.05 eV lower."], "sites": [{"site_under_the_outermost_atoms_Å": 1.2, "the_guest_lies": "in the site", "formation_energy_eV": {"rev-vdW-DF2": -0.21, "RPBE": -0.11, "BEEF-vdW": -0.1, "r²SCAN+rVV10": -0.19, "range": "0.11 eV, 72% of their mean size", "signs": "agree"}, "energy_over_that_at_4.6_Å_eV": {"rev-vdW-DF2": -0.37, "RPBE": -0.42, "BEEF-vdW": -0.41, "r²SCAN+rVV10": -0.47, "range": "0.10 eV, 24% of their mean size", "signs": "agree"}, "in_rev-vdW-DF2": {"move_off_the_site_Å": 0.3, "height_over_the_clean_face's_outermost_atoms_Å": -0.91, "nearest_neighbours_Å": {"Si": [2.64, 2.68, 2.71, 2.74, 2.76, 2.78, 2.79, 2.85], "Mo": [3.24, 3.24, 3.27]}, "bader_charge_e": 1.29, "largest_move_of_a_film_atom_Å": 0.23, "it_and_its_neighbours_Å": "Hf 0.00 0.00 -0.91; Si -2.54 -0.72 -1.02; Si 1.89 1.87 -0.54; Si -1.06 -0.26 -3.39; Si -1.28 2.23 0.04; Si 1.39 -1.99 -2.24; Si 0.08 2.46 -2.19; Si 0.06 -2.61 0.10; Si 1.37 0.53 -3.35; Mo -1.08 -2.68 -2.38; Mo 3.14 -0.22 -1.67; Mo -2.40 1.70 -2.34"}}, {"site_under_the_outermost_atoms_Å": 1.7, "the_guest_lies": "in the site", "formation_energy_eV": {"rev-vdW-DF2": -0.41, "RPBE": -0.28, "BEEF-vdW": -0.26, "r²SCAN+rVV10": -0.36, "range": "0.15 eV, 46% of their mean size", "signs": "agree"}, "energy_over_that_at_4.6_Å_eV": {"rev-vdW-DF2": -0.57, "RPBE": -0.59, "BEEF-vdW": -0.57, "r²SCAN+rVV10": -0.64, "range": "0.07 eV, 12% of their mean size", "signs": "agree"}, "in_rev-vdW-DF2": {"move_off_the_site_Å": 0.29, "height_over_the_clean_face's_outermost_atoms_Å": -1.38, "nearest_neighbours_Å": {"Si": [2.64, 2.68, 2.71, 2.72, 2.72, 2.75, 2.76, 2.76, 2.98], "Mo": [3.18, 3.25]}, "bader_charge_e": 1.26, "largest_move_of_a_film_atom_Å": 0.26, "it_and_its_neighbours_Å": "Hf 0.00 0.00 -1.38; Si 2.56 -0.42 -0.93; Si -1.84 -1.77 -2.20; Si 1.30 -1.99 -2.67; Si 1.39 1.76 0.16; Si -1.49 2.12 -0.54; Si -0.04 -2.60 -0.49; Si -1.79 0.70 -3.37; Si -0.02 2.41 -2.72; Si 1.37 0.39 -4.00; Mo -3.16 0.26 -1.21; Mo 2.45 1.91 -2.35"}}, {"site_under_the_outermost_atoms_Å": 2.4, "the_guest_lies": "in the site", "formation_energy_eV": {"rev-vdW-DF2": 0.39, "RPBE": 0.53, "BEEF-vdW": 0.5, "r²SCAN+rVV10": 0.46, "range": "0.14 eV, 30% of their mean size", "signs": "agree"}, "energy_over_that_at_4.6_Å_eV": {"rev-vdW-DF2": 0.23, "RPBE": 0.21, "BEEF-vdW": 0.19, "r²SCAN+rVV10": 0.17, "range": "0.06 eV, 30% of their mean size", "signs": "agree"}, "in_rev-vdW-DF2": {"move_off_the_site_Å": 0.28, "height_over_the_clean_face's_outermost_atoms_Å": -2.1, "nearest_neighbours_Å": {"Si": [2.64, 2.66, 2.66, 2.7, 2.73, 2.75, 2.8, 2.84, 2.85, 2.93], "Mo": [2.99, 3.11, 3.21]}, "bader_charge_e": 1.25, "largest_move_of_a_film_atom_Å": 0.92, "it_and_its_neighbours_Å": "Hf 0.00 0.00 -2.10; Si 2.51 0.79 -2.36; Si -1.14 -1.51 -3.97; Si -2.53 0.55 -2.74; Si 1.28 -1.98 -3.41; Si -1.35 2.05 -0.91; Si -0.13 -2.33 -0.65; Si 1.32 0.40 -4.53; Si -1.53 -0.41 0.26; Si -0.03 2.52 -3.43; Si 1.92 0.67 0.01; Mo 2.34 -1.63 -1.20; Mo 1.07 2.78 -1.22; Mo -2.54 -1.93 -1.74"}}, {"site_under_the_outermost_atoms_Å": 4.6, "the_guest_lies": "in the site", "formation_energy_eV": {"rev-vdW-DF2": 0.16, "RPBE": 0.32, "BEEF-vdW": 0.31, "r²SCAN+rVV10": 0.29, "range": "0.16 eV, 59% of their mean size", "signs": "agree"}, "in_rev-vdW-DF2": {"move_off_the_site_Å": 0.05, "height_over_the_clean_face's_outermost_atoms_Å": -4.52, "nearest_neighbours_Å": {"Si": [2.59, 2.63, 2.64, 2.65, 2.7, 2.71, 2.74, 2.76, 2.77, 2.8], "Mo": [3.13, 3.15, 3.17, 3.18]}, "bader_charge_e": 1.17, "largest_move_of_a_film_atom_Å": 0.1, "it_and_its_neighbours_Å": "Hf 0.00 0.00 -4.52; Si 1.81 1.78 -3.99; Si -2.52 -0.76 -4.50; Si -1.09 -0.28 -6.90; Si 1.76 -0.67 -2.65; Si -0.04 -2.40 -3.29; Si 0.06 2.43 -5.70; Si 1.34 0.47 -6.86; Si 1.40 -2.06 -5.71; Si -1.40 -0.43 -2.16; Si -1.40 2.09 -3.30; Mo -1.09 -2.71 -5.65; Mo -2.42 1.67 -5.63; Mo 3.10 -0.25 -5.11; Mo 0.44 1.32 -1.66"}}], "run_times": ["rev-vdW-DF2 single points on a crystal at several volumes in VASP, 3 runs (1 to 9 atoms): 280 to 502 s each on 16 vCPUs (AMD EPYC, Intel Xeon).", "RPBE single points on a crystal at several volumes in VASP, 3 runs (1 to 9 atoms): 25 to 166 s each on 16 vCPUs (AMD EPYC, Intel Xeon).", "BEEF-vdW single points on a crystal at several volumes in VASP, 3 runs (1 to 9 atoms): 420 to 733 s each on 16 vCPUs (AMD EPYC).", "r²SCAN+rVV10 single points on a crystal at several volumes in VASP, 3 runs (1 to 9 atoms): 94 to 584 s each on 16 vCPUs (AMD EPYC, Intel Xeon).", "a search with the learned potential PET-MAD, 5 runs (58 atoms): 46 to 78 s each on 16 vCPUs (AMD EPYC, Intel Xeon).", "rev-vdW-DF2 relaxation of a slab in VASP, with the learned potential PET-MAD choosing the steps, 7 runs (58 atoms): 404 to 1,164 s each on 16 vCPUs (AMD EPYC, Intel Xeon).", "rev-vdW-DF2 single point on a slab in VASP, with Bader's charges by critic2, 5 runs (58 atoms): 296 to 462 s each on 16 vCPUs (AMD EPYC, Intel Xeon).", "RPBE, BEEF-vdW and r²SCAN+rVV10 single points on a slab in VASP, 5 runs (58 atoms): 1,418 to 2,159 s each on 16 vCPUs (AMD EPYC, Intel Xeon).", "rev-vdW-DF2 test for spin in VASP, 5 runs (58 atoms): 846 to 1,445 s each on 16 vCPUs (AMD EPYC, Intel Xeon)."]}